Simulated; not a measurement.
{"formula": "Ba2CaAlSi2", "space_group": "Ibam", "property": "Bader charges", "method": {"name": "r²SCAN, with Bader's analysis of the density", "program": "our DFT code", "known_error": "In our tests on over 100 crystals, our DFT code's and VASP's mean charges of an element differed by 0.01 e in the median, and by about 0.3 e at most, in perchlorates, where our DFT code's match a calculation with all the electrons."}, "notes": ["A Bader charge is not an oxidation state: in a salt it's usually smaller, and in an alloy it also counts how the atoms share the space.", "Our own script averages the atoms' charges, and gives any maximum of the density on a bond between two like atoms of a non-metal or metalloid to those atoms.", "Electrons between the atoms, as in an electride, count as an atom's unless the density has a maximum there."], "caution": "The crystal's structure or ground state is in some doubt; see the notes after the results.", "structure": {"cell": {"a": 7.041, "b": 14.939, "c": 6.822}, "sites": [["Ba", "8j", 0.2173, 0.3229, 0], ["Ca", "4a", 0, 0, 0.25], ["Al", "4b", 0.5, 0, 0.25], ["Si", "8j", 0.2115, 0.59, 0]], "relaxed_in": "r²SCAN", "starting_structure": "a calculated one from the Alexandria database"}, "values": {"mean_charges_e": {"Ba": 1.02, "Ca": 1.26, "Al": 1.36, "Si": -2.33}, "mean_basin_volumes_Å3": {"Ba": 33.4, "Ca": 15.4, "Al": 11.7, "Si": 42.7}}, "ground_state": {"method": "r²SCAN", "program": "our DFT code", "energy_above_hull_meV_per_atom": 72, "magnetic_order": "ferromagnetic", "kind_of_order_is_decided_in_this_method": false}, "notes_on_the_results": {"notes": ["The remaining notes are on the crystal's structure and ground state.", "The magnetic order is undecided, since a rougher run with opposed spins, which are slight within the atomic spheres, ended near or below parallel spins and wasn't followed up. DFT often gives a metal weak moments that the real one lacks, so this one's may not be real."]}, "run_times": {"this_property": ["Our DFT code, r²SCAN single point with Bader charges (12 atoms, 256 k-points, spin-polarised): 46 s on 16 vCPUs (AMD EPYC)."]}}